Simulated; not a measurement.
{"material": "I4₁/amd Sn(110) on I4₁/amd MoB(001)", "family": "joints between two conductors", "design": {"substrate": "MoB", "film": "Sn", "fit": 1}, "method": "One abrupt interface between two stoichiometric slabs in vacuum, at 0 K, with the film strained to the substrate. Indices are on the axes of each space group's standard setting. Each crystal was relaxed beforehand in r²SCAN+rVV10 in VASP. The learned potential PET-MAD ranked its faces and endings, and with D3 chose the arrangement, and but for magnetic metals and some other magnets set the film's thinning and inner displacements and each slab's far face, which DFT holds as they are. r²SCAN+rVV10 in our DFT code (PAW, 480 eV, dipole correction) relaxed up to 6 Å on each side of the interface, and the same atoms of each slab alone, for up to three pairs of endings. The values are those of the pair with the highest work of separation less the cost of its two cuts, which is the potential's less what the bare slabs gain in DFT.", "check_against_measurements": {"summary": "The works were compared with published values for 30 pairs. The 6 pairs of solid elements, whose values rest on estimated surface energies, were 0.27 J/m² off (root mean square), but the 24 of a metal on a carbide, nitride or boride, mostly measured as liquid drops and then raised by 28% (the median by which the solid metals' calculated surface energies exceed their liquids' measured surface tensions), were 1.3 J/m² too high on average, and their differences hardly beat predicting none (1.15 against 1.26 J/m²). The work functions of 41 faces, nearly all of elements, were 0.31 eV off, and 0.11 eV too low on average. Works between other compounds, and the distance, are unchecked. About a fifth of the library was added after this comparison: most of its magnets, ordered alloys and semimetals, every crystal of over 24 atoms, and those with Pr, Nd or a noble gas.", "properties": {"work of separation": {"bar": "missed, with an error in a change of 1.18 J/m², against a bar of 0.45 and 1.44 for predicting no change", "least_change_taken_as_resolved": "1.45 J/m²"}, "contact potential": {"bar": "missed, with an error in a change of 0.41 eV, against a bar of 0.30 and 0.82 for predicting no change", "least_change_taken_as_resolved": "0.45 eV"}}}, "warnings": ["Nothing tests how far the two crystals would react in time, or whether this interface could be grown. Other faces, endings or oxygen contents can give very different values."], "substrate": {"formula": "MoB", "space_group": "I4_1/amd", "lattice_lengths_A": [3.115, 3.115, 16.951], "face": "(001)", "cells_in_the_ending": 1, "outer_planes_before_relaxing": "B, Mo at 0.7 Å, Mo at 2.5 Å", "on_the_relaxed_bare_face": "each element's outermost atom lies at a depth of 0.0 Å for B and 0.4 Å for Mo", "bare_work_function_eV": 4.66}, "film": {"formula": "Sn", "space_group": "I4_1/amd", "lattice_lengths_A": [5.836, 5.836, 3.185], "face": "(110)", "cells_in_the_ending": 1, "outer_planes_before_relaxing": "Sn, Sn at 2.1 Å", "note": "The lattice lengths are the unstrained crystal's, and the bare levels the strained film's.", "bare_work_function_eV": 4.56}, "fit": "9 cells of Sn(110) on 12 of MoB(001), with [1-13] along [010], in 116.4 Å² and 198 atoms; the film is strained by +0.4% and −2.0% in the plane and +0.8% along its normal", "values": {"work_of_separation_J_per_m2": 2.03, "shortest_distance_across_A": 2.33, "contact_potential_eV": -0.1}, "standard_errors": {}, "definitions": {"work_of_separation_J_per_m2": "The energy to part the interface into two relaxed slabs, with the film still strained.", "shortest_distance_across_A": "The shortest distance between an atom of the substrate and one of the film.", "contact_potential_eV": "The film's work function less the substrate's, on the bare faces that join."}, "search": ["the learned potential PET-MAD, with D3's dispersion, relaxed 32 placings, and has a work of separation of 1.92 J/m² for this one", "MoB ends, before relaxing and in one cell of its face, in B, Mo at 0.7 Å, Mo at 2.5 Å", "Sn ends, before relaxing and in one cell of its face, in Sn, Sn at 2.1 Å"], "other_endings": [], "bonding": "shortest distance across 2.33 Å (Sn–B, the film's atom first); contacts within 1.17 times their covalent radii and 0.7 Å of both atoms' shortest: Sn–B 6.0 per nm² at 2.33–2.56 Å, Sn–Mo 13.7 per nm² at 2.70–3.33 Å", "structure": {"cell_A": [[-6.23, 0.0, 0.0], [-3.115, -18.69, 0.0], [0.0, 0.0, 38.4]], "symbols": "B Mo Mo B B Mo Mo B B Mo Mo B B Mo Mo B B Mo Mo B B Mo Mo B B Mo Mo B B Mo Mo B B Mo Mo B B Mo Mo B B Mo Mo B B Mo Mo B B Mo Mo B B Mo Mo B B Mo Mo B B Mo Mo B B Mo Mo B B Mo Mo B B Mo Mo B B Mo Mo B B Mo Mo B B Mo Mo B B Mo Mo B B Mo Mo B B Mo Mo B B Mo Mo B B Mo Mo B B Mo Mo B B Mo Mo B B Mo Mo B B Mo Mo B B Mo Mo B B Mo Mo B B Mo Mo B B Mo Mo B B Mo Mo B Sn Sn Sn Sn Sn Sn Sn Sn Sn Sn Sn Sn Sn Sn Sn Sn Sn Sn Sn Sn Sn Sn Sn Sn Sn Sn Sn Sn Sn Sn Sn Sn Sn Sn Sn Sn Sn Sn Sn Sn Sn Sn Sn Sn Sn Sn Sn Sn Sn Sn Sn Sn Sn Sn", "substrate_atoms": 144, "positions_from_the_learned_potential_A": [[-4.67, -15.57, 7.42], [-3.12, -14.02, 7.75], [-4.67, -15.58, 9.65], [-3.12, -14.02, 10.28], [-4.67, -14.02, 11.36], [-3.12, -12.46, 12.06], [-4.67, -14.02, 13.83], [-3.12, -12.46, 14.55], [-6.23, -14.02, 15.58], [-4.68, -12.48, 16.26], [-6.23, -14.02, 18.2], [-4.68, -12.41, 18.52], [-4.67, -12.46, 7.42], [-3.12, -10.9, 7.75], [-4.67, -12.46, 9.65], [-3.12, -10.9, 10.28], [-4.67, -10.9, 11.36], [-3.12, -9.34, 12.06], [-4.68, -10.91, 13.84], [-3.12, -9.35, 14.54], [-6.23, -10.92, 15.59], [-4.69, -9.35, 16.25], [-6.24, -10.88, 18.16], [-4.67, -9.34, 18.57], [-4.67, -9.34, 7.42], [-3.12, -7.79, 7.75], [-4.67, -9.35, 9.65], [-3.12, -7.79, 10.28], [-4.67, -7.79, 11.36], [-3.12, -6.23, 12.06], [-4.67, -7.79, 13.83], [-3.12, -6.23, 14.53], [-6.24, -7.78, 15.58], [-4.66, -6.23, 16.24], [-6.23, -7.79, 18.09], [-4.7, -6.22, 18.53], [-4.67, -6.23, 7.42], [-3.12, -4.67, 7.75], [-4.67, -6.23, 9.65], [-3.12, -4.67, 10.28], [-4.67, -4.67, 11.36], [-3.12, -3.11, 12.06], [-4.67, -4.67, 13.83], [-3.11, -3.11, 14.53], [-6.23, -4.67, 15.58], [-4.67, -3.11, 16.24], [-6.25, -4.69, 18.1], [-4.67, -3.16, 18.5], [-4.67, -3.11, 7.42], [-3.12, -1.56, 7.75], [-4.67, -3.12, 9.65], [-3.12, -1.56, 10.28], [-4.67, -1.56, 11.36], [-6.23, -18.69, 12.06], [-4.67, -1.55, 13.83], [-6.23, -18.69, 14.54], [-6.23, -1.56, 15.59], [-4.66, -0.01, 16.26], [-6.22, -1.58, 18.1], [-7.8, -18.69, 18.56], [-7.79, -15.57, 7.42], [-6.23, -14.02, 7.75], [-7.79, -15.58, 9.65], [-6.23, -14.02, 10.28], [-7.79, -14.02, 11.36], [-6.23, -12.46, 12.06], [-7.79, -14.01, 13.83], [-6.24, -12.46, 14.55], [-3.11, -14.02, 15.58], [-7.79, -12.47, 16.28], [-3.11, -14.02, 18.21], [-7.8, -12.44, 18.58], [-7.79, -12.46, 7.42], [-6.23, -10.9, 7.75], [-7.79, -12.46, 9.65], [-6.23, -10.9, 10.28], [-7.79, -10.9, 11.36], [-6.23, -9.34, 12.06], [-7.79, -10.91, 13.84], [-6.23, -9.35, 14.54], [-3.12, -10.91, 15.58], [-7.78, -9.36, 16.26], [-3.11, -10.88, 18.12], [-1.58, -9.3, 18.57], [-7.79, -9.34, 7.42], [-6.23, -7.79, 7.75], [-1.56, -9.35, 9.65], [-6.23, -7.79, 10.28], [-1.56, -7.79, 11.36], [-6.23, -6.23, 12.06], [-1.56, -7.79, 13.84], [-6.23, -6.23, 14.54], [-3.12, -7.8, 15.58], [-1.57, -6.22, 16.24], [-3.12, -7.77, 18.09], [-1.54, -6.26, 18.56], [-1.56, -6.23, 7.42], [-6.23, -4.67, 7.75], [-1.56, -6.23, 9.65], [-6.23, -4.67, 10.28], [-1.56, -4.67, 11.36], [-6.23, -3.11, 12.06], [-1.56, -4.67, 13.83], [-6.23, -3.11, 14.54], [-3.12, -4.67, 15.57], [-1.56, -3.12, 16.25], [-3.1, -4.68, 18.14], [-1.56, -3.11, 18.54], [-1.56, -3.11, 7.42], [-6.23, -1.56, 7.75], [-1.56, -3.12, 9.65], [-6.23, -1.56, 10.28], [-1.56, -1.56, 11.36], [-3.12, -18.69, 12.06], [-1.55, -1.55, 13.83], [-3.12, -18.69, 14.55], [-3.11, -1.56, 15.57], [-1.57, -0.0, 16.26], [-3.11, -1.57, 18.18], [-1.53, -0.02, 18.56], [-4.67, -18.69, 7.42], [-3.12, -17.13, 7.75], [-1.56, -0.0, 9.65], [-3.12, -17.13, 10.28], [-4.67, -17.13, 11.36], [-3.12, -15.57, 12.06], [-4.67, -17.13, 13.84], [-3.12, -15.57, 14.55], [-6.23, -17.12, 15.6], [-4.67, -15.56, 16.27], [-6.22, -17.15, 18.13], [-4.67, -15.6, 18.56], [-7.79, -18.69, 7.42], [-6.23, -17.13, 7.75], [-4.67, -0.0, 9.65], [-6.23, -17.13, 10.28], [-7.79, -17.13, 11.36], [-6.23, -15.57, 12.06], [-7.78, -17.13, 13.84], [-6.23, -15.57, 14.55], [-3.11, -17.13, 15.58], [-7.79, -15.56, 16.26], [-3.11, -17.15, 18.12], [-7.78, -15.63, 18.52], [-4.47, -14.87, 30.98], [-5.18, -12.8, 28.97], [-3.27, -13.83, 26.82], [-6.06, -13.7, 24.81], [-4.52, -15.3, 22.86], [-4.68, -13.4, 20.62], [-6.89, -16.95, 30.98], [-7.6, -14.88, 28.97], [-5.69, -15.91, 26.82], [-8.52, -15.77, 24.82], [-7.05, -16.91, 22.52], [-7.63, -14.53, 20.62], [-2.39, -2.41, 30.98], [-3.1, -0.34, 28.97], [-1.19, -1.37, 26.82], [-4.01, -1.22, 24.73], [-2.28, -2.65, 22.7], [-2.78, -0.21, 20.67], [-6.2, -0.34, 30.98], [-3.79, -16.96, 28.97], [-8.11, -17.99, 26.82], [-4.81, -17.88, 24.79], [-6.25, -0.57, 22.79], [-3.48, -17.09, 20.8], [-4.82, -4.49, 30.98], [-5.52, -2.42, 28.97], [-3.61, -3.45, 26.82], [-6.4, -3.34, 24.78], [-4.79, -4.64, 22.55], [-5.03, -2.22, 20.61], [-3.43, -8.64, 30.98], [-4.14, -6.57, 28.97], [-2.23, -7.6, 26.82], [-4.99, -7.46, 24.77], [-3.32, -8.79, 22.69], [-3.46, -6.49, 20.59], [-7.24, -6.57, 30.98], [-1.72, -4.5, 28.97], [-6.04, -5.52, 26.82], [-2.63, -5.36, 24.69], [-7.14, -6.77, 22.69], [-1.28, -4.5, 20.59], [-5.86, -10.72, 30.98], [-6.56, -8.65, 28.97], [-4.65, -9.68, 26.82], [-7.36, -9.57, 24.72], [-5.53, -11.12, 22.51], [-6.02, -8.83, 20.65], [-8.28, -12.8, 30.98], [-2.76, -10.73, 28.97], [-7.07, -11.76, 26.82], [-3.65, -11.6, 24.82], [-8.08, -12.73, 22.82], [-2.15, -10.7, 20.66]], "relaxed_positions_A": [[-4.67, -15.57, 7.42], [-3.12, -14.02, 7.75], [-4.67, -15.58, 9.65], [-3.12, -14.02, 10.28], [-4.67, -14.02, 11.36], [-3.12, -12.46, 12.06], [-4.68, -14.01, 13.83], [-3.12, -12.46, 14.55], [-6.23, -14.02, 15.59], [-4.68, -12.47, 16.27], [-6.23, -14.02, 18.21], [-4.68, -12.41, 18.49], [-4.67, -12.46, 7.42], [-3.12, -10.9, 7.75], [-4.67, -12.46, 9.65], [-3.12, -10.9, 10.28], [-4.67, -10.9, 11.36], [-3.12, -9.34, 12.06], [-4.68, -10.9, 13.83], [-3.12, -9.35, 14.55], [-6.24, -10.91, 15.61], [-4.69, -9.34, 16.26], [-6.26, -10.88, 18.18], [-4.67, -9.34, 18.57], [-4.67, -9.34, 7.42], [-3.12, -7.79, 7.75], [-4.67, -9.35, 9.65], [-3.12, -7.79, 10.28], [-4.67, -7.79, 11.36], [-3.12, -6.23, 12.06], [-4.68, -7.79, 13.83], [-3.12, -6.23, 14.54], [-6.23, -7.78, 15.58], [-4.67, -6.23, 16.25], [-6.24, -7.79, 18.13], [-4.7, -6.21, 18.52], [-4.67, -6.23, 7.42], [-3.12, -4.67, 7.75], [-4.67, -6.23, 9.65], [-3.12, -4.67, 10.28], [-4.67, -4.67, 11.36], [-3.12, -3.11, 12.06], [-4.67, -4.67, 13.82], [-3.12, -3.11, 14.54], [-6.23, -4.67, 15.58], [-4.67, -3.11, 16.25], [-6.25, -4.68, 18.14], [-4.66, -3.14, 18.49], [-4.67, -3.11, 7.42], [-3.12, -1.56, 7.75], [-4.67, -3.12, 9.65], [-3.12, -1.56, 10.28], [-4.67, -1.56, 11.36], [-6.23, -18.69, 12.06], [-4.67, -1.55, 13.83], [-6.23, -18.68, 14.55], [-6.23, -1.56, 15.59], [-4.67, -0.0, 16.26], [-6.23, -1.57, 18.13], [-7.8, -18.68, 18.57], [-7.79, -15.57, 7.42], [-6.23, -14.02, 7.75], [-7.79, -15.58, 9.65], [-6.23, -14.02, 10.28], [-7.79, -14.02, 11.36], [-6.23, -12.46, 12.06], [-7.79, -14.02, 13.83], [-6.24, -12.46, 14.55], [-3.12, -14.02, 15.59], [-7.8, -12.47, 16.27], [-3.11, -14.01, 18.23], [-7.79, -12.44, 18.57], [-7.79, -12.46, 7.42], [-6.23, -10.9, 7.75], [-7.79, -12.46, 9.65], [-6.23, -10.9, 10.28], [-7.79, -10.9, 11.36], [-6.23, -9.34, 12.06], [-7.79, -10.9, 13.83], [-6.23, -9.35, 14.55], [-3.12, -10.91, 15.59], [-7.79, -9.34, 16.26], [-3.12, -10.88, 18.14], [-1.58, -9.31, 18.55], [-7.79, -9.34, 7.42], [-6.23, -7.79, 7.75], [-1.56, -9.35, 9.65], [-6.23, -7.79, 10.28], [-1.56, -7.79, 11.36], [-6.23, -6.23, 12.06], [-1.56, -7.79, 13.83], [-6.23, -6.23, 14.54], [-3.12, -7.79, 15.59], [-1.56, -6.22, 16.25], [-3.12, -7.76, 18.14], [-1.55, -6.25, 18.54], [-1.56, -6.23, 7.42], [-6.23, -4.67, 7.75], [-1.56, -6.23, 9.65], [-6.23, -4.67, 10.28], [-1.56, -4.67, 11.36], [-6.23, -3.11, 12.06], [-1.56, -4.67, 13.82], [-6.23, -3.11, 14.54], [-3.12, -4.67, 15.58], [-1.56, -3.12, 16.25], [-3.1, -4.67, 18.16], [-1.57, -3.1, 18.52], [-1.56, -3.11, 7.42], [-6.23, -1.56, 7.75], [-1.56, -3.12, 9.65], [-6.23, -1.56, 10.28], [-1.56, -1.56, 11.36], [-3.12, -18.69, 12.06], [-1.56, -1.55, 13.83], [-3.12, -18.69, 14.55], [-3.12, -1.55, 15.59], [-1.56, 0.0, 16.27], [-3.13, -1.55, 18.16], [-1.54, -0.02, 18.55], [-4.67, -18.69, 7.42], [-3.12, -17.13, 7.75], [-1.56, -0.0, 9.65], [-3.12, -17.13, 10.28], [-4.67, -17.13, 11.36], [-3.12, -15.57, 12.06], [-4.67, -17.13, 13.83], [-3.12, -15.57, 14.55], [-6.23, -17.12, 15.61], [-4.67, -15.56, 16.27], [-6.23, -17.15, 18.17], [-4.67, -15.59, 18.56], [-7.79, -18.69, 7.42], [-6.23, -17.13, 7.75], [-4.67, -0.0, 9.65], [-6.23, -17.13, 10.28], [-7.79, -17.13, 11.36], [-6.23, -15.57, 12.06], [-7.79, -17.13, 13.83], [-6.23, -15.57, 14.55], [-3.12, -17.13, 15.59], [-7.79, -15.56, 16.27], [-3.12, -17.14, 18.15], [-7.78, -15.61, 18.49], [-4.13, -14.84, 31.05], [-4.84, -12.77, 29.04], [-2.93, -13.8, 26.89], [-6.07, -13.79, 24.84], [-4.37, -15.2, 22.88], [-4.7, -13.36, 20.62], [-6.55, -16.92, 31.05], [-7.26, -14.84, 29.04], [-5.35, -15.87, 26.89], [-8.55, -15.88, 24.9], [-6.85, -16.84, 22.64], [-7.69, -14.51, 20.61], [-2.05, -2.38, 31.05], [-2.76, -0.31, 29.04], [-0.85, -1.34, 26.89], [-4.05, -1.4, 24.81], [-2.13, -2.46, 22.69], [-2.88, -0.19, 20.64], [-5.86, -0.3, 31.05], [-3.45, -16.92, 29.04], [-7.77, -17.95, 26.89], [-4.86, -17.99, 24.85], [-6.08, -0.45, 22.91], [-3.47, -17.12, 20.84], [-4.48, -4.46, 31.05], [-5.18, -2.38, 29.04], [-3.27, -3.41, 26.89], [-6.46, -3.47, 24.8], [-4.6, -4.5, 22.65], [-5.18, -2.24, 20.61], [-3.09, -8.61, 31.05], [-3.8, -6.54, 29.04], [-1.89, -7.57, 26.89], [-5.01, -7.58, 24.81], [-3.07, -8.69, 22.77], [-3.55, -6.47, 20.6], [-6.9, -6.53, 31.05], [-1.38, -4.46, 29.04], [-5.69, -5.49, 26.89], [-2.66, -5.5, 24.76], [-6.99, -6.64, 22.71], [-1.33, -4.48, 20.61], [-5.51, -10.69, 31.05], [-6.22, -8.61, 29.04], [-4.31, -9.64, 26.89], [-7.33, -9.68, 24.8], [-5.49, -10.99, 22.62], [-6.09, -8.87, 20.65], [-7.94, -12.76, 31.05], [-2.41, -10.69, 29.04], [-6.73, -11.72, 26.89], [-3.69, -11.75, 24.88], [-8.0, -12.69, 22.87], [-2.21, -10.72, 20.68]], "largest_force_eV_per_A": 0.052}, "run_times": ["structure search with the learned potential PET-MAD and D3 (198 atoms): 178 s on 16 vCPUs (Intel Xeon).", "r²SCAN+rVV10 relaxation of a slab in our DFT code, 3 runs (54 to 198 atoms): 96 to 1,270 s each on 16 vCPUs (AMD EPYC).", "r²SCAN+rVV10 single point of a slab in our DFT code (198 atoms): 320 s on 60 vCPUs (Intel Xeon).", "r²SCAN+rVV10 single point of a slab in our DFT code, 2 runs (54 to 144 atoms): 68 to 128 s each on 16 vCPUs (AMD EPYC)."]}